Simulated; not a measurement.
{"title": "The residual resistivity of CuAl2 (θ phase) with Cl on sites of Al, 6.2 for each 100 of all its sites, which is 9% of its Al sites", "composition, at.%": {"Cu": 33.3, "Al": 60.5, "Cl": 6.2}, "the perfect crystal": "CuAl2 (θ phase), I4/mcm (140)", "series": ["The residual resistivity of CuAl2 (θ phase) with Cl on sites of Al", "The residual resistivity of CuAl2 (θ phase) with defects, about 6 for each 100 of all the crystal's sites", "The residual resistivity of aluminides with Cl on sites of Al, about 6 for each 100 of all the crystal's sites"], "method": "The Kubo–Greenwood formula, summed by our own script on the levels and velocities of plane-wave PAW DFT in VASP 6.6.1, in r²SCAN, PBEsol and LDA, all on structures that PBEsol relaxed at 400 eV on 2×2×2 k-points. Each method has one self-consistent run on each cell, on 8 other inequivalent k-points, at 400 eV, with a Gaussian smearing of 0.1 eV and the PBE PAW datasets Al, Cl and Cu. The runs have no spin, and no moments were tried. A periodic cell conducts perfectly by itself, so each one's conductivity, as a mean over directions, was summed with an added scattering rate η of 0.1 to 0.5 eV (a Lorentzian's half width), and fitted to 1/(ρ + aη) + cη. The result is the cells' mean ρ, and the extrapolation is our own. The atoms are at rest, so it leaves out phonons, as well as grain boundaries, surfaces, spin–orbit coupling and localisation beyond the cell.", "structures found by": "Three supercells of different shapes each had 70 Cu and 140 Al sites. In each, 13 random Al atoms were replaced by Cl. Each cell was shaken and relaxed on the learned potential PET-MAD, and PBEsol then relaxed its atoms and its cell. The disorder is frozen in, and wasn't annealed. We didn't calculate whether the crystal would hold so much, or would hold it in this form, so a real film may instead have other defects, clusters or a second phase.", "our tests": "We compared about 680 of our results with about 3 defects for each 100 sites, in PBEsol, with the dilute limit by another method and program, which they needn't match exactly. In hosts with ample carriers, about 530 defects with no spin gave a median of 0.99 times that limit, with four fifths between 0.78 and 1.22 times, and all between 0.3 and 2.5. Another 70 weak scatterers, whose limit is under 5 µΩ·cm, gave 0.8 to 2.3 times, and 34 that were run with spin 0.2 to 1.9. In semimetals and other hosts with few carriers, 46 gave 0.1 to 3.3 times. That leaves out the cases that we call unresolved and ten whose guests lay in another place, and no larger amount was compared. The functionals share these errors, so their spread is no bound on them.", "lab check": "This method narrowly passed its lab check on crystals. r²SCAN (or PBEsol, for three with moments) was off by a factor of 1.32 on average, where our limit for passing is 1.35, against the measured residual resistivities of 21 crystals with 2 to 26% of vacancies or solutes. It gave 0.6 to 1.3 times the measured value, but 3.5 times for one nitride whose perfect crystal is unstable. It put in the right order all ten pairs that differ only in amount, and whose measured values differ by over 20%. None had interstitials or exchanged atoms, and none was of NiAl, TiN, Ru, Mo, Rh or Ir.", "doubts": ["Some of these results are doubtful; see the notes after them."], "results": {"r²SCAN": {"the residual resistivity, in µΩ·cm": 67.1, "the same from each cell alone, µΩ·cm": [68.8, 66.7, 65.8], "the same from η of 0.2 to 0.6 eV, µΩ·cm": 68.1, "the same for the perfect crystal, which should give zero, µΩ·cm": 0.8, "states at the Fermi level, per eV and atom": 0.29, "the perfect crystal's states there": 0.29}, "PBEsol": {"the residual resistivity, in µΩ·cm": 61.7, "the same from each cell alone, µΩ·cm": [62.6, 62.1, 60.4], "the same from η of 0.2 to 0.6 eV, µΩ·cm": 62.7, "the same for the perfect crystal, which should give zero, µΩ·cm": 0.7, "states at the Fermi level, per eV and atom": 0.31, "the perfect crystal's states there": 0.31}, "LDA": {"the residual resistivity, in µΩ·cm": 60.7, "the same from each cell alone, µΩ·cm": [61.6, 61.4, 59.1], "the same from η of 0.2 to 0.6 eV, µΩ·cm": 61.7, "the same for the perfect crystal, which should give zero, µΩ·cm": 0.7, "states at the Fermi level, per eV and atom": 0.31, "the perfect crystal's states there": 0.31}}, "the methods' range, as % of their mean": 10, "the resistivity over the number of defects for each 100 of all the sites, µΩ·cm": {"r²SCAN": 11, "PBEsol": 10, "LDA": 9.8}, "each element's rough share of the states at the Fermi level within the atoms' spheres, in r²SCAN, %": {"Cu": 55, "Al": 41, "Cl": 5}, "the relaxed cells, in PBEsol": {"density, g/cm³": 4.36, "the perfect crystal's density, g/cm³": 4.49, "swelling over the perfect crystal with as many sites, % by volume (unsure by 0.5 points or more)": 4.3, "the largest principal strain of any cell against the perfect crystal, at equal volumes, % (unsure by up to 2 points)": 1.3, "rms move of the atoms from their sites, Å": 0.42, "shortest and typical distance from an atom of the first element to the nearest of the second, Å": {"Cl–Cl": [2.88, 3.33], "Cl–Cu": [2.27, 2.62], "Cl–Al": [2.23, 2.39], "Cu–Cu": [2.38, 2.43], "Cu–Al": [2.37, 2.48], "Al–Al": [2.56, 2.72]}}, "the first cell": {"vectors, Å": [[-12.221, -6.136, 4.824], [-6.109, 12.201, -4.908], [-3.136, -9.174, -12.226]], "atoms, Å": [["Al", -17.6, -2.06, -9.92], ["Al", -16.69, -4.88, -9.98], ["Al", -17.56, -4.01, -7.46], ["Al", -14.42, 0.85, -12.32], ["Al", -13.61, -2.0, -12.38], ["Al", -14.45, -1.12, -9.91], ["Al", -5.22, -8.18, -9.75], ["Al", -10.54, -1.4, -12.27], ["Al", -11.46, 2.09, -12.17], ["Al", -14.01, -4.93, -6.63], ["Al", -13.33, -10.19, -4.95], ["Al", -13.2, -8.42, -7.29], ["Al", -14.35, -7.17, -4.97], ["Al", -11.24, -2.18, -9.75], ["Al", -10.03, -7.25, -7.27], ["Al", -9.97, -5.24, -9.53], ["Al", -11.36, -4.23, -7.38], ["Al", -8.03, 1.33, -12.21], ["Al", -7.11, -3.99, -9.68], ["Al", -7.1, -2.0, -12.22], ["Al", -8.19, -0.99, -9.79], ["Al", -8.23, -5.19, -7.36], ["Al", -13.57, 1.59, -9.82], ["Al", -7.14, -8.17, -7.26], ["Al", -8.18, -7.24, -4.72], ["Al", -5.14, -1.95, -9.89], ["Al", -4.09, -6.99, -7.37], ["Al", -4.13, -5.11, -9.75], ["Al", -5.26, -3.93, -7.35], ["Al", -11.26, -8.4, -4.93], ["Al", -16.49, -0.98, -7.46], ["Al", -16.37, 0.83, -9.85], ["Al", -17.49, 2.01, -7.48], ["Al", -14.46, 0.79, -7.33], ["Al", -13.4, -2.35, -7.49], ["Al", -14.6, -1.12, -5.21], ["Al", -11.02, 4.37, -9.77], ["Al", -10.27, -1.11, -7.46], ["Al", -10.16, 0.9, -9.92], ["Al", -2.2, -5.06, -7.34], ["Al", -7.1, 2.14, -9.79], ["Al", -7.22, 4.09, -12.26], ["Al", -8.25, 5.23, -9.82], ["Al", -11.45, -2.33, -5.09], ["Al", -10.13, -7.27, -2.48], ["Al", -10.2, -5.44, -4.98], ["Al", -11.35, -4.27, -2.27], ["Al", -8.33, 0.92, -7.54], ["Al", -7.5, -4.27, -4.93], ["Al", -7.24, -1.99, -7.21], ["Al", -17.47, -2.02, -5.07], ["Al", -3.96, -0.83, -7.51], ["Al", -16.37, -5.15, -5.07], ["Al", -5.12, 2.08, -7.47], ["Al", -4.91, -1.77, -5.04], ["Al", -10.0, 5.3, -7.38], ["Al", -4.07, -5.02, -4.92], ["Al", -5.04, -4.05, -2.45], ["Al", -14.24, -5.12, -2.07], ["Al", -19.41, 2.09, -5.04], ["Al", -13.29, -8.26, -2.51], ["Al", -14.27, -7.09, -0.03], ["Al", -17.44, 3.91, -4.99], ["Al", -16.4, -1.07, -2.71], ["Al", -16.45, 0.95, -5.11], ["Al", -17.44, 2.21, -2.58], ["Al", -8.26, -5.26, -2.43], ["Al", -13.37, 1.87, -4.87], ["Al", -14.3, 5.09, -5.05], ["Al", -13.27, -2.27, -2.18], ["Al", -14.4, -0.9, 0.02], ["Al", -10.61, -1.54, -2.56], ["Al", -10.31, 0.38, -5.38], ["Al", -11.81, 1.92, -2.39], ["Al", -8.14, 7.22, -7.4], ["Al", -6.93, 4.18, -7.5], ["Al", -8.01, 5.31, -4.95], ["Al", -10.95, -1.9, 0.02], ["Al", -16.31, 5.12, -2.51], ["Al", -10.12, -5.28, -0.02], ["Al", -10.99, -4.31, 2.44], ["Al", -7.8, 1.5, -1.81], ["Al", -7.13, -4.01, -0.07], ["Al", -8.09, -1.0, -0.06], ["Al", -4.91, 4.49, -5.05], ["Al", -3.98, -0.98, -2.37], ["Al", -3.92, 1.05, -4.89], ["Al", -4.9, 1.83, -2.27], ["Al", -2.17, 0.93, -2.27], ["Al", -7.15, 8.27, -4.96], ["Al", -1.09, -2.01, -2.42], ["Al", -2.04, -1.05, 0.14], ["Al", -14.33, 7.08, -2.55], ["Al", -13.46, 1.88, -0.06], ["Al", -13.38, 4.09, -2.61], ["Al", -17.61, -3.99, -12.42], ["Al", -5.17, -2.14, -0.02], ["Al", -10.4, 5.11, -2.58], ["Al", -10.17, 7.01, -4.92], ["Al", -11.36, 8.17, -2.62], ["Al", -11.7, 3.94, -0.19], ["Al", -13.26, -10.3, -9.75], ["Al", -10.19, 0.85, -0.19], ["Al", -13.92, -7.65, -9.8], ["Al", -8.32, 7.02, -2.64], ["Al", -6.28, 4.04, -2.78], ["Al", -11.35, -4.37, -13.24], ["Al", -17.46, 4.09, -0.08], ["Al", -3.88, 5.37, -2.4], ["Al", -16.25, 1.09, -0.15], ["Al", -8.03, -1.13, -14.68], ["Al", -11.24, -8.5, -9.73], ["Al", -16.43, -0.99, -12.33], ["Al", -10.26, -11.28, -9.81], ["Al", -11.24, -10.25, -7.35], ["Al", -8.01, -4.86, -12.19], ["Al", -7.08, -10.22, -9.78], ["Al", -3.97, 0.94, 0.13], ["Al", -8.11, -7.24, -9.68], ["Al", -17.31, -8.07, -9.63], ["Al", -4.16, -7.07, -12.19], ["Al", -13.49, -1.82, 2.5], ["Al", -5.2, -3.94, -12.09], ["Al", -14.43, -11.34, -7.37], ["Al", -19.48, -3.98, -9.92], ["Al", -19.47, -2.08, -12.21], ["Al", -14.42, -13.15, -4.98], ["Cl", -14.76, -5.68, -8.84], ["Cl", -12.41, -3.92, -10.98], ["Cl", -9.71, 0.33, -13.69], ["Cl", -13.17, -3.92, -4.44], ["Cl", -11.76, 2.45, -8.59], ["Cl", -8.95, -0.18, -3.63], ["Cl", -12.69, 3.77, -6.2], ["Cl", -14.72, 0.52, -2.81], ["Cl", -12.71, -3.47, 0.96], ["Cl", -10.35, 2.53, -4.79], ["Cl", -7.11, 1.81, -5.02], ["Cl", -6.68, -2.47, -3.52], ["Cl", -10.11, -6.32, -11.99], ["Cu", -18.46, -6.05, -8.65], ["Cu", -6.24, 0.06, -11.04], ["Cu", -15.58, -3.04, -11.17], ["Cu", -15.6, -2.94, -8.73], ["Cu", -12.47, -0.15, -13.52], ["Cu", -12.28, -0.16, -11.06], ["Cu", -15.33, -9.22, -6.16], ["Cu", -15.39, -9.16, -3.76], ["Cu", -11.97, -6.42, -8.6], ["Cu", -12.18, -6.45, -6.18], ["Cu", -9.11, -3.0, -10.99], ["Cu", -9.21, -3.07, -8.56], ["Cu", -9.14, -9.28, -6.09], ["Cu", -15.38, 2.85, -8.59], ["Cu", -6.14, -6.09, -8.51], ["Cu", -6.17, -6.04, -6.09], ["Cu", -18.5, -0.02, -8.67], ["Cu", -18.52, 0.0, -6.25], ["Cu", -15.59, -3.09, -6.33], ["Cu", -15.39, -3.05, -3.82], ["Cu", -12.43, -0.38, -8.6], ["Cu", -12.5, -0.32, -6.16], ["Cu", -9.31, 3.08, -11.02], ["Cu", -9.0, 3.16, -8.58], ["Cu", -12.19, -6.38, -3.7], ["Cu", -12.19, -6.31, -1.27], ["Cu", -9.39, -3.21, -6.16], ["Cu", -9.55, -3.44, -3.72], ["Cu", -6.19, 0.04, -8.61], ["Cu", -5.98, 0.04, -6.22], ["Cu", -6.11, -5.98, -3.69], ["Cu", -12.17, 6.25, -6.19], ["Cu", -3.14, -2.99, -6.16], ["Cu", -3.1, -2.96, -3.7], ["Cu", -6.14, 6.24, -8.65], ["Cu", -6.07, 6.3, -6.23], ["Cu", -15.44, 2.88, -6.18], ["Cu", -15.38, 3.13, -3.8], ["Cu", -15.42, -3.0, -1.32], ["Cu", -3.36, 3.2, -3.63], ["Cu", -12.42, -0.28, -3.73], ["Cu", -12.23, -0.19, -1.2], ["Cu", -8.76, 3.33, -6.2], ["Cu", -8.56, 3.48, -3.33], ["Cu", -12.21, -6.26, 1.17], ["Cu", -12.29, -6.07, 3.61], ["Cu", -9.23, -3.2, -1.26], ["Cu", -9.14, -3.08, 1.17], ["Cu", -5.89, 0.09, -3.67], ["Cu", -6.01, -0.07, -1.18], ["Cu", -9.22, 9.16, -6.14], ["Cu", -9.26, 9.09, -3.73], ["Cu", -15.42, 3.15, -1.31], ["Cu", -18.51, -6.07, -11.11], ["Cu", -12.33, 6.13, -3.77], ["Cu", -12.37, 6.1, -1.35], ["Cu", -12.25, -0.01, 1.22], ["Cu", -15.3, -9.3, -8.56], ["Cu", -9.81, 2.95, -1.36], ["Cu", -12.32, -6.44, -11.11], ["Cu", -6.06, 6.35, -3.73], ["Cu", -9.24, -3.11, -13.49], ["Cu", -12.33, -12.29, -8.59], ["Cu", -12.35, -12.21, -6.18], ["Cu", -9.14, -9.27, -10.96], ["Cu", -9.15, -9.28, -8.54], ["Cu", -3.04, 3.09, -1.15], ["Cu", -6.19, -6.09, -10.94], ["Cu", -9.29, 3.11, -15.89], ["Cu", -9.27, 3.22, -13.46]]}, "notes_on_the_results": {"doubts": ["In the relaxation up to 12% of a cell's atoms on sites moved by over 0.6 Å, so the lattice has partly rebuilt itself, and the name says only how it began."]}, "run_times": ["relaxations with the learned potential PET-MAD, and not DFT, 4 runs (210 atoms): 43 to 131 s each on 4 vCPUs (AMD EPYC, Intel Xeon).", "PBEsol relaxation, in VASP, 9 runs (210 atoms): 405 to 8,112 s each on 32 vCPUs (AMD EPYC, Intel Xeon).", "r²SCAN single point with optical matrix elements, in VASP, 6 runs (210 atoms): 1,344 to 6,275 s each on 32 vCPUs (AMD EPYC, Intel Xeon).", "PBEsol single point with optical matrix elements, in VASP, 6 runs (210 atoms): 1,406 to 4,402 s each on 32 vCPUs (AMD EPYC, Intel Xeon).", "LDA single point with optical matrix elements, in VASP, 6 runs (210 atoms): 1,351 to 1,963 s each on 32 vCPUs (AMD EPYC, Intel Xeon)."]}